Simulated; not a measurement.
{"property": "capture of carriers at a defect's level", "host": "β-Ga₂O₃", "formula": "Ga2O3", "space_group": "C2/m", "defect": "C on a site of O next to a vacancy of O", "symbol": "C_O–v_O", "level": "(+3/+2)", "lies_on": "site 2 of O's 3 kinds (4 Ga at a mean 2.01 Å in the crystal) and site 3 of O's 3 kinds (3 Ga at a mean 1.87 Å in the crystal)", "series": ["Capture at the levels of C_O–v_O in β-Ga₂O₃", "Capture at the (+3/+2) level of C_O in β-Ga₂O₃, alone and with a neighbouring defect", "Capture at the (+3/+2) level of v_O in β-Ga₂O₃, alone and with a neighbouring defect"], "method": "Every value is calculated by DFT, and not measured, in our plane-wave PAW DFT code. Each is under its method's name: the screened hybrid HSE06; DD-r²SCAN, which is r²SCAN with a share of 1/ε∞ = 0.265 of unscreened exact exchange; the middle-range hybrid HISS; or plain r²SCAN, whose gap is too narrow. The cell has 170 sites, on r²SCAN's lattice, with one mean-value k-point and smooth cutoffs centred on 510 eV (HSE06 and HISS) and 540 eV (DD-r²SCAN and r²SCAN). Each charge's start came from a search of many sites, shapes and spins in r²SCAN and HSE06, on an earlier build. HSE06 relaxed those starts. To find two states that a downhill path joins, one charge's structure is then given the other charge and relaxed. Each method relaxed both states at those spins, and followed each along the line through the minima, with closed shells kept unpolarised. Lower electronic states were searched for at both minima's structures, and not at the other points. The points take a looser SCF tolerance than the default, which moved a test's energy by under 0.2 meV. Where the carrier leaves its orbital on the defect, the difference of the two curves is extended as a straight line. Levels have Kumagai and Oba's correction (Phys. Rev. B 89, 195205), and count from that method's own band edges. The ions beyond the cell are added, as a second vibration that a point charge displaces, to the relaxation energies, Huang–Rhys factors, light, barriers and cross-sections. Cross-sections follow Alkauskas, Yan and Van de Walle (Phys. Rev. B 90, 075202), on each method's anharmonic curves. All take HSE06's electron–phonon coupling with the bands within 26 meV of the edge, uncorrected for the cell's charge, and a point charge's Sommerfeld factor at HSE06's harmonic mean mass. That analysis is by our own code. There is no spin–orbit coupling, dispersion term, vibrational entropy or narrowing of the gap by vibrations.", "lab_check": {"result": "This kind missed most of the marks that were set before it was compared with measurements. Only its levels passed. The figures are HSE06's, mostly for Si, Ge and GaN, and no gate oxide or silicon nitride was checked.", "levels": "Passed in HSE06 and DD-r²SCAN, and missed in the other two. 55 of 57 were found, and missed by 0.13 eV on average (10% of the gap), and by up to 0.67. DD-r²SCAN's missed by 0.13, HISS's by 0.18 and r²SCAN's by 0.28. Differences within a host missed by 0.14 eV, which is 90% of their mean size, though those over 0.2 eV had the right sign in 93% of pairs. The only three in oxides (Ga₂O₃ and ZnO) were all about 0.4 eV too shallow (34 to 71% of their depth). HSE06's gaps of GaN and AlN are 8% too narrow, and the other hybrids' 5 to 16% too wide. Oxides' gaps may be further off.", "relaxation_energies": "Missed. 20 were too large by 0.17 eV on average (53% of the measured mean), as an offset and not a factor, and the other hybrids' were larger still. In GaN about 0.07 eV of that comes from how the measured ones are defined. Changes within a host were good to 28%, and those over 0.1 eV had the right sign in 96% of pairs. Ten phonon energies were 37% too low, largely as they leave out the ions beyond the cell.", "light": "Missed. All 16 energies were too low, by 0.45 eV on average (17%; DD-r²SCAN's missed by 12% and HISS's by 11%) and by up to 1.3 in ZnO, though changes over 0.2 eV within a host all had the right sign. Ten widths in GaN were within 11% on average, but their order was unreliable.", "cross_sections": "Missed badly. 30 of 44 got a value. The 16 that release under three times their relaxation energy were off by a median factor of 10, and by up to 10⁵. The other 14 were off by a median factor of about 6,000, and by up to 10¹⁰ or more, nearly all too low, as were all 7 at attractive centres.", "barriers": "Missed. The cross-sections' own had a value for only 11, which missed by 0.02 eV on average, or as much as their size. Of the 16 classical barriers on the curves, 8 were under 0.1 eV, and the rest were 0.12 to 2.3 eV. So a high barrier or a small cross-section here doesn't show that the real capture is slow."}, "known_error": "A random sample, of 69 levels of 25 defects, was repeated in HSE06 in a cell about twice as large, at one k-point. In gaps over 2 eV the levels moved by 0.3% of the gap on average, the relaxation energies by 1.5% of their mean and the barriers by 5% of theirs. In narrower gaps those were 1.3%, 7% and 27%, the last mostly in a few cases. Cross-sections typically moved under twofold, but at worst by over 10⁵ (in Ge). By the later, fuller set of those repeats, about one in nine distances between the minima, and one in seven Huang–Rhys factors, moved by 10% or more. Searching 26 crossings in all coordinates changed their barriers by about 20% of their mean, and lowered 5 by over 0.1 eV. In a small cell, VASP's HSE06 repeated 172 sums of the two relaxation energies to 0.3% of their mean in the wider gaps, and to 0.5% in the narrower. In one more it ended in another electronic state, and was 55% higher. A barrier that rests on an extended curve is rough. Searching 61 defects again, with three times the random moves, found a lower state at 7 of their 183 stable charges (4%).", "definitions": "Q is the mass-weighted distance along the straight line from the higher charge's minimum (x = 0) to the lower's (x = 1). A charge's relaxation energy is its energy at the other's structure above its own minimum. Its phonon energy is from the cell's curvature along Q about that minimum, and its Huang–Rhys factor counts the phonons in its relaxation. A barrier on the curves is the least classical energy at which the two states meet, with the carrier at its band's edge. Tunnelling or a crossing off the line can make a real activation energy far lower, and a repulsive centre's field adds to it. Marcus's is (released − λ)²/4λ, for the mean relaxation energy λ, where the two are within twofold. A capture is inverted if it releases more than the final charge's relaxation energy. Light's energies are vertical ones, between the level and that band's edge. They're given where they lie in the gap and both charges keep the carrier on the defect, and don't show that it glows. A width is at half height, for a Gaussian. It takes one vibration along the line for all those in the cell, and so is narrower than they would give wherever soft and stiff ones both take part. A cross-section is for direct capture by many phonons alone, into one final structure, and is the coefficient over √(3kT/m), with the density-of-states mass. It leaves out capture through excited or hydrogen-like states, other vibrations, Auger capture and light, so a real one can be far larger. The carrier is taken to be in its band, though many oxides trap holes by themselves. A host's atom between the sites, with an empty site beside it, has sometimes just swung aside by about 1 Å, with its bonds whole. A small v is a vacancy.", "notes_with_values_in_HSE06_unless_they_name_another_method": ["In this host HSE06 traps a hole with no defect, about 0.24 eV from its band's edge. So a defect binds one only by as much as its level is deeper than that.", "Some of these results are doubtful; see the notes after them."], "band_gap_eV": {"HSE06": 4.21, "DD-r²SCAN": 5.54, "HISS": 5.39, "r²SCAN": 3.02}, "level_above_valence_band_eV": {"HSE06": 1.16, "DD-r²SCAN": 1.93, "HISS": 1.78, "r²SCAN": 0.37}, "distance_between_the_minima_u½Å": {"HSE06": 2.51, "DD-r²SCAN": 2.55, "HISS": 2.57, "r²SCAN": 2.43}, "longest_move_of_an_atom_Å": {"HSE06": 0.15, "DD-r²SCAN": 0.16, "HISS": 0.16, "r²SCAN": 0.15}, "part_of_each_relaxation_energy_from_ions_beyond_the_cell_eV": 0.3, "states": [{"charge": 3, "net_spin_μB": 1, "structure_in_HSE06": "One C lies 0.84 Å from a 3-fold site of O, with 1 O at 1.41 Å and 3 Ga at 2.01 to 2.24 Å. A 4-fold site of O is empty, 2.31 Å from the C. Of the host's other atoms, these have drawn together: Ga–O from 3.30 to 1.94 Å and Ga–Ga from 3.62 to 2.83 Å.", "relaxation_is_a_rough_one_from_an_extended_curve_in": "r²SCAN", "relaxation_energy_eV": {"HSE06": 1.17, "DD-r²SCAN": 1.27, "HISS": 1.31, "r²SCAN": 1.04}, "phonon_energy_meV": {"HSE06": 34, "DD-r²SCAN": 35, "HISS": 35, "r²SCAN": 33}, "Huang_Rhys_factor": {"HSE06": 29.0, "DD-r²SCAN": 31.0, "HISS": 32.0, "r²SCAN": 26.0}}, {"charge": 2, "net_spin_μB": 0, "structure_in_HSE06": "One C lies 0.71 Å from a 3-fold site of O, with 1 O at 1.54 Å and 3 Ga at 1.95 to 2.01 Å. A 4-fold site of O is empty, 2.44 Å from the C. Of the host's other atoms, these have drawn together: Ga–O from 3.30 to 1.96 Å and Ga–Ga from 3.62 to 2.87 Å.", "relaxation_energy_eV": {"HSE06": 1.27, "DD-r²SCAN": 1.36, "HISS": 1.41, "r²SCAN": 1.18}, "phonon_energy_meV": {"HSE06": 38, "DD-r²SCAN": 39, "HISS": 40, "r²SCAN": 37}, "Huang_Rhys_factor": {"HSE06": 30.0, "DD-r²SCAN": 31.0, "HISS": 32.0, "r²SCAN": 28.0}}], "electron_capture": {"reaction": "C_O–v_O(+3) + e⁻ → C_O–v_O(+2)", "centre": "attractive", "energy_released_eV": {"HSE06": 3.05, "DD-r²SCAN": 3.61, "HISS": 3.61, "r²SCAN": 2.65}, "Marcus's_barrier_eV": {"HSE06": 0.68, "DD-r²SCAN": 1.0, "HISS": 0.93, "r²SCAN": 0.53}, "emitted_light_eV": {"HSE06": 1.78, "DD-r²SCAN": 2.25, "HISS": 2.2, "r²SCAN": 1.47}, "its_width_at_0_K_eV": {"HSE06": 0.57, "DD-r²SCAN": 0.58, "HISS": 0.59, "r²SCAN": 0.55}, "absorbed_light_that_frees_the_carrier_eV": {"DD-r²SCAN": 4.89, "HISS": 4.92}, "doubts_on_the_cross_section": "With the coupling at C_O–v_O(+3) instead, HSE06 gives 8.9e-23 cm². An attractive centre often captures much faster through its hydrogen-like states.", "direct_multiphonon_cross_section_at_300_K_cm²": {"HSE06": 1e-20, "DD-r²SCAN": 8.7e-24, "HISS": 3.5e-23, "r²SCAN": 5e-19}, "its_range_among_the_hybrids_in_decades": 3.1, "in_HSE06": {"coupling_eV_per_u½Å": 0.012, "coupling_taken_at": "C_O–v_O(+2)", "Sommerfeld_factor_at_300_K": 23.0, "coefficient_at_300_K_cm³_per_s": 2.3e-13, "cross_section_cm²": {"150 K": 1.1e-21, "450 K": 1e-19}, "its_activation_energy_near_300_K_eV": 0.13}}, "hole_capture": {"reaction": "C_O–v_O(+2) + h⁺ → C_O–v_O(+3)", "centre": "repulsive", "energy_released_eV": {"HSE06": 1.16, "DD-r²SCAN": 1.93, "HISS": 1.78, "r²SCAN": 0.37}, "barrier_rests_on_an_extended_curve_in": "DD-r²SCAN and HISS", "barrier_on_the_curves_eV": {"HSE06": 0.0, "HISS": 0.05}, "Marcus's_barrier_eV": {"HSE06": 0.0, "DD-r²SCAN": 0.07, "HISS": 0.03, "r²SCAN": 0.12}, "emitted_light_eV": {"DD-r²SCAN": 0.65, "HISS": 0.47}, "absorbed_light_that_frees_the_carrier_eV": {"HSE06": 2.43, "DD-r²SCAN": 3.29, "HISS": 3.19, "r²SCAN": 1.55}, "doubts_on_the_cross_section": "A point charge overstates the repulsion of so heavy or weakly screened a carrier.", "direct_multiphonon_cross_section_at_300_K_cm²": {"HSE06": 3.9e-23, "DD-r²SCAN": 3.7e-24, "HISS": 1.2e-23, "r²SCAN": "under 1e-24"}, "its_range_among_the_hybrids_in_decades": 1.0, "in_HSE06": {"coupling_eV_per_u½Å": 0.023, "coupling_taken_at": "C_O–v_O(+3)", "Sommerfeld_factor_at_300_K": 2.8e-09, "coefficient_at_300_K_cm³_per_s": 2.4e-16, "cross_section_cm²": {"150 K": "under 1e-24", "450 K": 5.4e-22}, "its_activation_energy_near_300_K_eV": 0.18}}, "agreement_between_methods": {"the_level_lies": {"in the gap's lower half": "HSE06, DD-r²SCAN, HISS and r²SCAN"}, "the_lower_barrier_on_the_curves_is": {"the hole's": "HSE06, DD-r²SCAN, HISS and r²SCAN"}, "the_electron's_capture_is": {"inverted": "HSE06, DD-r²SCAN, HISS and r²SCAN"}, "the_hole's_capture_is": {"not inverted": "HSE06 and r²SCAN", "inverted": "DD-r²SCAN and HISS"}, "range_of_λ_among_the_hybrids_as_percent_of_its_mean": 11}, "atoms_in_HSE06": {"orbital_that_takes_the_carrier": "By Löwdin's projections at x = 0.5 and one k-point, which can make like atoms differ, it has 52% on C1 (mostly p), 10% on Ga4 (mostly p), 7% on O1 (mostly p) and 6% on Ga2 (mostly p), and 2% on the half of the atoms that is furthest from the defect.", "bonds_and_near_distances_that_change_most_Å_from_+3_to_+2": ["Ga4–C1 2.244 → 2.005", "C1–O1 1.410 → 1.544", "Ga8–O1 2.438 → 2.308", "Ga6–Ga1 4.374 → 4.256", "Ga2–C1 2.061 → 1.949", "Ga7–O1 2.026 → 1.958", "Ga6–O1 2.002 → 1.936", "Ga6–Ga3 4.390 → 4.337", "Ga3–Ga1 3.301 → 3.324"], "shortest_distances_between_a_vacancy's_neighbours_Å": ["Ga–Ga 3.28 → 3.29 (3.04 in the perfect crystal)", "Ga–Ga 3.30 → 3.32 (3.11 in the perfect crystal)", "Ga–Ga 3.46 → 3.46 (3.11 in the perfect crystal)", "Ga–Ga 4.37 → 4.26 (3.45 in the perfect crystal)", "Ga–Ga 4.39 → 4.34 (3.28 in the perfect crystal)", "Ga–Ga 4.39 → 4.36 (3.45 in the perfect crystal)"], "columns": "atom | place at x = 0, in Å from the defect's middle | move to x = 1, in Å | moments at x = 0 and 1, in μB | Bader charges likewise", "nearest_atoms": ["C1 | 0.81 0.69 0.46 | 0.07 0.06 0.11 | 0.50 0.00 | -0.34 -0.78", "O1 | 1.19 0.79 -0.90 | 0.07 0.03 -0.03 | 0.11 0.00 | -1.26 -1.22", "Ga2 | 1.95 -0.68 1.50 | -0.10 -0.03 -0.05 | 0.07 0.00 | 1.82 1.79", "Ga3 | -2.92 -0.68 -1.21 | 0.01 0.00 0.01 | 0.00 0.00 | 2.01 2.01", "Ga4 | 1.92 2.32 1.52 | -0.12 -0.03 -0.06 | 0.10 0.00 | 1.84 1.77", "Ga5 | -0.98 -2.35 1.12 | -0.01 -0.01 0.01 | 0.00 0.00 | 2.01 2.01", "O2 | -2.77 -2.10 0.26 | -0.01 -0.02 0.00 | 0.00 0.00 | -1.33 -1.33", "Ga6 | 1.35 -0.71 -2.21 | -0.03 0.04 0.06 | 0.01 0.00 | 1.95 1.95", "Ga7 | 0.35 2.43 -1.75 | 0.06 -0.03 0.03 | 0.01 0.00 | 1.98 1.98", "Ga8 | 3.62 0.89 -1.04 | -0.05 0.01 0.03 | 0.00 0.00 | 2.02 2.02"]}, "curves_in_HSE06": {"columns": "x | Q in u½Å | the cell's energy in eV above its own minimum, of C_O–v_O(+3) | of C_O–v_O(+2). Brackets mark a point that the curve leaves out, as one charge's electrons are changing their state there or before it, and a dash one that wasn't obtained.", "points": ["-1.71 | -4.29 | 2.608 | (5.848)", "-1.26 | -3.16 | 1.404 | (4.449)", "-0.83 | -2.07 | 0.601 | 3.051", "-0.40 | -1.00 | 0.140 | 1.854", "0.00 | 0.00 | 0.000 | 0.976", "0.25 | 0.63 | 0.055 | 0.560", "0.50 | 1.26 | 0.219 | 0.254", "0.75 | 1.88 | 0.493 | 0.065", "1.00 | 2.51 | 0.873 | 0.000", "1.37 | 3.44 | (1.577) | 0.150", "1.74 | 4.36 | – | 0.614", "2.10 | 5.26 | – | 1.416", "2.46 | 6.18 | – | 2.619"]}, "host_crystal": {"primitive_cell_Å": ["0.0000 3.0398 0.0000", "-1.3888 0.0000 5.6410", "6.1283 -1.5199 0.0022"], "supercell_matrix": [[-2, -2, -1], [-4, 1, 0], [1, -1, -2]], "nearest_image_Å": 12.6, "means_over_directions_in_r²SCAN": {"optical_permittivity": 3.78, "static_permittivity": 11.0, "mean_longitudinal_optical_phonon_meV": 80}, "masses_of_one_band_and_valley_in_HSE06": {"electron": {"density_of_states": 0.27, "harmonic_mean": 0.27}, "hole": {"density_of_states": 3.7, "harmonic_mean": 3.6}}}, "notes_on_the_results": {"notes_with_values_in_HSE06_unless_they_name_another_method": ["C_O–v_O(+3) is never the lowest charge (a negative U), by at least 0.54 eV: +4 and +2 are equal at 1.70 eV from the valence band's edge, though their lowest states and its own aren't all on one kind of site.", "In the search for starts this pair at +3 lay above its separated parts at every Fermi level, so there it isn't bound, and would last only while they can't move."]}, "run_times": ["HSE06 relaxation and search for lower electronic states in our DFT code, 3 runs (169 atoms): 20 to 27 s each on one H100.", "HSE06 in our DFT code: both charges' relaxations, the points of both curves, and the searches for lower electronic states (169 atoms): 226 s on one H100.", "HSE06 relaxation of the perfect supercell, and band edges in the primitive cell, in our DFT code (170 atoms): 19 s on one H200.", "HSE06 electron–phonon couplings with the band edges in our DFT code (169 atoms): 171 s on one H100.", "DD-r²SCAN in our DFT code: both charges' relaxations, the points of both curves, and the searches for lower electronic states (169 atoms): 251 s on one H100.", "DD-r²SCAN relaxation of the perfect supercell, and band edges in the primitive cell, in our DFT code (170 atoms): 17 s on one H200.", "HISS in our DFT code: both charges' relaxations, the points of both curves, and the searches for lower electronic states (169 atoms): 247 s on one H100.", "HISS relaxation of the perfect supercell, and band edges in the primitive cell, in our DFT code (170 atoms): 51 s on one H200.", "r²SCAN in our DFT code: both charges' relaxations, the points of both curves, and the searches for lower electronic states (169 atoms): 910 s on 32 vCPUs (AMD EPYC 9755).", "r²SCAN relaxation of the perfect supercell, and band edges in the primitive cell, in our DFT code (170 atoms): 20 s on 32 vCPUs (AMD EPYC)."]}